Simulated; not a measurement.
{"formula": "La2YCoIn", "space_group": "P4/mmm", "property": "plasma frequency and Fermi velocity", "method": {"name": "r²SCAN", "program": "The DFT code and BoltzTraP2 26.3.1", "known_error": "In our tests on 28 metals, its plasma frequencies missed the measured ones by 13% in the median and were mostly too high, most of all in the magnets Fe and FeSn, at 1.7 and 2.6 times the measured."}, "notes": ["BoltzTraP2 interpolated the bands from 144 irreducible k-points. The sums over the Fermi surface are at 300 K, without spin–orbit coupling. The plasma frequency is Drude's, unscreened. All electrons are taken to have one mean free path λ, which isn't calculated. Correlations that make electrons heavier are left out.", "The remaining notes are on the crystal's structure and ground state.", "r²SCAN puts the magnetic metals Cr, Fe and Co too low in energy beside many of their compounds, so one that has been made can seem unstable, most of all where that element is among its competing phases."], "structure": {"cell": {"a": 5.104, "c": 5.518}, "sites": [["La", "2e", 0, 0.5, 0.5], ["Y", "1a", 0, 0, 0], ["Co", "1b", 0, 0, 0.5], ["In", "1c", 0.5, 0.5, 0]], "relaxed_in": "r²SCAN", "starting_structure": "a calculated one from the Alexandria database"}, "values": {"plasma_frequency_eV": 3.62, "rms_fermi_velocity_1e5_m_per_s": 4.04, "resistivity_times_mean_free_path_1e-16_ohm_m2": 16.2, "lowest_plasma_frequency_eV": 2.72, "highest_plasma_frequency_eV": 4.0, "resistivity_times_mean_free_path_along_best_axis_1e-16_ohm_m2": 13.6, "resistivity_times_mean_free_path_along_worst_axis_1e-16_ohm_m2": 26.3}, "ground_state": {"method": "r²SCAN", "program": "dft", "energy_above_hull_meV_per_atom": 81, "magnetic_order": "none"}, "notes_on_the_results": {"notes": ["The plasma frequency is 4.00 eV in the ab plane and 2.72 along c, with a root mean square of 3.62. On their own k-mesh, these sums have 0.88 states per eV and atom at the Fermi level.", "The resistivity times λ is 13.6 × 10⁻¹⁶ Ω m² in the ab plane and 26.3 along c, with a harmonic mean of 16.2."]}, "run_times": {"this_property": ["r²SCAN single point with band energies, 2 runs (5 atoms, 320 k-points): 11 s (bands at 60 k-points) and 11 s (bands at 144 k-points) on 4 vCPUs (AMD EPYC).", "r²SCAN single point with band energies (5 atoms, 320 k-points, bands at 320 k-points): 9 s on 16 vCPUs (AMD EPYC).", "BoltzTraP2, band interpolation and Boltzmann transport, 2 runs (5 atoms, 5 bands): 3 s (60 irreducible k-points) and 3 s (144 irreducible k-points) on 4 vCPUs (AMD EPYC).", "Together these used 4.3 vCPU-minutes."]}}